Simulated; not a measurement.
{"formula": "C20H36N4O10", "space_group": "P-1", "property": "Bader charges", "method": {"name": "r²SCAN+rVV10, with Bader's analysis of the density", "program": "our DFT code", "known_error": "In our tests on over 100 crystals, our DFT code's and VASP's mean charges of an element differed by 0.01 e in the median, and by about 0.3 e at most, in perchlorates, where our DFT code's match a calculation with all the electrons."}, "notes": ["Sites are numbered by element in the order of the structure's list, and are given only where an element's atoms differ by 0.05 e or more.", "A Bader charge is not an oxidation state: in a salt it's usually smaller, and in an alloy it also counts how the atoms share the space.", "Our own script averages the atoms' charges, and gives any maximum of the density on a bond between two like atoms of a non-metal or metalloid to those atoms.", "The remaining notes are on the crystal's structure and ground state.", "The gap in r²SCAN+rVV10 is typically 20 to 30% too narrow, by our tests."], "structure": {"cell": {"a": 4.744, "b": 7.971, "c": 16.291, "alpha": 96.8, "beta": 96.04, "gamma": 107.94}, "sites": [["C", "2i", 0.0657, 0.4412, 0.4732], ["C", "2i", 0.1321, 0.5091, 0.3918], ["C", "2i", 0.1988, 0.6861, 0.134], ["C", "2i", 0.2014, 0.0745, 0.691], ["C", "2i", 0.2358, 0.8836, 0.8836], ["C", "2i", 0.244, 0.9775, 0.7606], ["C", "2i", 0.2755, 0.4052, 0.3358], ["C", "2i", 0.3622, 0.5635, 0.102], ["C", "2i", 0.3784, 0.7938, 0.8361], ["C", "2i", 0.4344, 0.5728, 0.0141], ["H", "2i", -0.036, 0.0547, 0.6731], ["H", "2i", 0.0726, 0.487, 0.6451], ["H", "2i", 0.0396, 0.0826, 0.8556], ["H", "2i", 0.0903, 0.6959, 0.5398], ["H", "2i", 0.1902, 0.8784, 0.9469], ["H", "2i", 0.2001, 0.5736, 0.2365], ["H", "2i", 0.2709, 0.4357, 0.5085], ["H", "2i", 0.2223, 0.4282, 0.1069], ["H", "2i", 0.3159, 0.218, 0.7089], ["H", "2i", 0.2314, 0.5581, 0.9714], ["H", "2i", 0.2846, 0.6475, 0.4049], ["H", "2i", 0.3307, 0.1834, 0.4537], ["H", "2i", 0.2712, 0.9995, 0.483], ["H", "2i", 0.2881, 0.0272, 0.6369], ["H", "2i", 0.4068, 0.2959, 0.9887], ["H", "2i", 0.4768, 0.6927, 0.8475], ["H", "2i", 0.4341, 0.4102, 0.8531], ["H", "2i", 0.4769, 0.8056, 0.7112], ["O", "2i", 0.1233, 0.6728, 0.2084], ["O", "2i", 0.1343, 0.7925, 0.0925], ["O", "2i", 0.3397, 0.1261, 0.5033], ["O", "2i", 0.3123, 0.4483, 0.2639], ["O", "2i", 0.3598, 0.282, 0.3602], ["N", "2i", 0.154, -0.0036, 0.8353], ["N", "2i", 0.3813, 0.8541, 0.7606]], "relaxed_in": "r²SCAN+rVV10", "starting_structure": "a measured one from the Crystallography Open Database"}, "values": {"mean_charges_e": {"C": 0.53, "H": 0.21, "O": -1.26, "N": -1.36}, "charges_of_unlike_sites_e": {"C1": 0.04, "C2": -0.02, "C3": 1.66, "C4": 0.02, "C5": 0.4, "C6": 1.1, "C7": 1.67, "C8": -0.02, "C9": 0.42, "C10": 0.04, "H1": 0.07, "H2": 0.03, "H3": 0.55, "H4": 0.0, "H5": 0.14, "H6": 0.66, "H7": 0.01, "H8": 0.04, "H9": 0.08, "H10": 0.0, "H11": 0.07, "H12": 0.62, "H13": 0.58, "H14": 0.08, "H15": 0.01, "H16": 0.14, "H17": 0.06, "H18": 0.56, "O1": -1.26, "O2": -1.26, "O3": -1.23, "O4": -1.28, "O5": -1.28}, "mean_basin_volumes_Å3": {"C": 8.1, "H": 5.1, "O": 16.9, "N": 13.7}}, "ground_state": {"method": "r²SCAN+rVV10", "program": "our DFT code", "energy_above_hull_meV_per_atom": 108, "magnetic_order": "none"}, "run_times": {"this_property": ["Our DFT code, r²SCAN+rVV10 single point with Bader charges (70 atoms, 80 k-points): 41 s on 16 vCPUs (AMD EPYC)."]}}